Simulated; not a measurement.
{"property": "XPS core-level shifts at a defect", "host": "bulk 2H-MoS₂", "formula": "MoS2", "space_group": "P6_3/mmc", "defect": "Se on a site of S", "symbol": "Se_S(0)", "charge": 0, "series": ["Core-level shifts of the host's atoms around a guest on a site of S in bulk 2H-MoS₂"], "method": "Every value is calculated by DFT, and not measured, in the plane-wave PAW program VASP 6.6.1. The cell has 120 sites, on the measured lattice (Physical Review B 65, 0921051, 2002), with one mean-value k-point, a cutoff of 320 eV and the PAW files Mo_sv, S_GW and Se_GW. The start is the lowest state of this charge in an earlier search of many sites, shapes and spins, in r²SCAN and HSE06. Its relaxation is in the meta-GGA r²SCAN, as a closed shell. That state's bonds, charges and core levels are used to choose at most three atoms, within 5.5 Å of the defect. On that structure, r²SCAN, the screened hybrid HSE06 and the GGA PBEsol give each one's binding energy as the difference of two total energies (ΔSCF), without and with a whole core hole. Its electron leaves the cell, the valence electrons relax, and the atoms and the other core electrons are held. The hole has no spin, and there is no spin–orbit coupling. Such an energy holds a constant of the PAW file, so only its shift is given, from a reference in the same supercell. Our own code aligns each cell with the perfect one by its far atoms' core levels, and takes out the potential of a charged defect's images, as Kumagai and Oba's point charges (Phys. Rev. B 89, 195205) in the crystal's calculated static permittivity. Bader charges are from critic2, with the smooth valence density summed in the whole density's basins, so they can differ from all-electron ones. The warm-ups start from neutral atoms' density, which in a charged cell draws a harmless warning from VASP's mixer (BRMIX).", "definitions": "A positive shift is to a higher binding energy. It's that between two peaks of one sample, with one Fermi level, in the limit of few defects. A defect that moves the Fermi level also moves all the peaks together, which isn't counted. A charged defect's own potential is counted, with no screening by free carriers or by a nearby defect of the other sign. The initial-state part is from the Kohn–Sham core level in the ground state, and the screening part is the rest, which is negative where the electrons screen the hole better than at the reference. The final state is the one that an SCF with a closed shell reached, and there are no satellites, widths or intensities. Few atoms lie beside a dilute defect, so a shift doesn't show that its peak could be seen. A small v is a vacancy.", "lab_check": "This method missed its lab check, whose mark was a mean miss of 25%. On 36 shifts of a host's atom with one or two known bonds changed, r²SCAN's mean miss was 0.63 eV, or 56% of the measured shifts' mean size (59% in HSE06 and 52% in PBEsol). Of the 34 that were measured at 0.3 eV or more, it gave 33 the right sign and 1 almost no shift, but it gave the smaller shift of Si–H in silicon the wrong sign. All are lines of O, C, Si, Ge or As, so no metal's line was checked, and none was measured at a lone defect in a bulk crystal. They are of the same bond at a surface, at an interface or in a film, where its strain, screening and charge differ. Our shift was too large in 13 of the 14 where our defect was charged (mostly O–H), and too small in 15 of the 22 where it was neutral. On 6 shifts between two forms of a guest, mostly in heavily doped or implanted samples, r²SCAN's mean miss was 2.55 eV (89%), with every sign right. Most of that miss is from two shifts in SiO₂ between forms of opposite charge, which it made about 2.5 times too large.", "known_error": "In our tests in r²SCAN, a cell about twice as large moved 35 shifts at 16 charged defects by a mean 0.02 eV (1.5% of their mean size) and at most 0.08, and 12 shifts at 6 neutral ones by a mean 0.04 eV (6%) and at most 0.15, at a deep defect in silicon. A cutoff of 600 eV with harder PAW files for the light elements moved 20 shifts by a mean 0.01 eV (0.7%). Like atoms' core levels in the perfect cells differ by up to 0.04 eV, and mostly by under 0.01, so a shift of under 0.1 eV means little. Searching 61 defects again, with three times the random moves, found a lower state at 7 of their 183 stable charges (4%).", "notes": ["Se's own line isn't given, as this defect is the reference for Se's other forms in this crystal.", "In our test on one pair of gas molecules, the frozen core of this PAW file for Mo made the Mo 3d shift 7% larger than all-electron ΔSCF's in PySCF.", "In our tests on a few gas molecules, the frozen core of this PAW file for S made S 2p shifts about 6% larger than all-electron ΔSCF's in PySCF."], "lines": [{"line": "Mo 3d", "atom": "Mo2", "which": "the Mo whose bonds the defect changes most, or one of several such, which is on or near a site of its own, 2.5 Å from the nearest part of the defect", "neighbours_in_r²SCAN": "5 S at 2.40 Å and 1 Se at 2.52 Å", "Bader_charge_in_r²SCAN_e": 1.2, "against": "the line of Mo in the perfect crystal", "shift_eV": {"r²SCAN": -0.07, "HSE06": -0.08, "PBEsol": -0.07}, "agreement_between_methods": "The three methods agree that it's within 0.1 eV of zero. They span 0.01 eV.", "parts_in_r²SCAN_eV": {"initial_state": -0.06, "screening": -0.01}, "alignment_and_images_included_in_r²SCAN_eV": 0.01, "reference_sites_in_r²SCAN": [{"neighbours": "6 S at 2.40 Å", "Bader_charge_e": 1.24}]}, {"line": "S 2p", "atom": "S12", "which": "of the S at and around the defect, the one with the largest initial-state shift, which is on or near a site of its own, 3.4 Å from the nearest part of the defect", "neighbours_in_r²SCAN": "3 Mo at 2.40 Å", "Bader_charge_in_r²SCAN_e": -0.63, "against": "the line of S in the perfect crystal", "shift_eV": {"r²SCAN": 0.02, "HSE06": 0.03, "PBEsol": 0.03}, "agreement_between_methods": "The three methods agree that it's within 0.1 eV of zero. They span 0.01 eV.", "parts_in_r²SCAN_eV": {"initial_state": 0.02, "screening": 0.0}, "alignment_and_images_included_in_r²SCAN_eV": 0.01, "reference_sites_in_r²SCAN": [{"neighbours": "3 Mo at 2.40 Å", "Bader_charge_e": -0.62}]}], "structure_in_r²SCAN": {"shape": "One Se lies on a 3-fold site of S, with 3 Mo at 2.52 Å and 7 S at 3.19 to 3.23 Å.", "largest_force_eV_per_Å": 0.01, "triplet_above_the_closed_shell_at_this_structure_and_k_point_eV": 1.27, "nearest_and_most_shifted_atoms": {"columns": "atom, x, y and z (Å from the defect's middle), Bader charge (e), and initial-state shift (eV; Mo 3d and S 2p) from its own site in the perfect crystal, or for one of the defect's own atoms from its reference", "rows": ["Se1 0.000 0.000 0.000 -0.41 –", "Mo2 -1.602 0.925 -1.706 +1.20 -0.06", "Mo3 1.603 0.925 -1.706 +1.20 -0.06", "Mo4 0.000 -1.852 -1.706 +1.20 -0.06", "S5 -3.184 0.000 -0.159 -0.63 +0.00", "S6 3.185 0.000 -0.159 -0.63 +0.00", "S7 -1.592 2.759 -0.159 -0.63 +0.00", "S8 1.593 2.759 -0.159 -0.63 +0.00", "S9 -1.592 -2.759 -0.158 -0.63 +0.00", "S10 1.593 -2.759 -0.158 -0.63 +0.00", "S11 0.000 -0.001 -3.231 -0.64 -0.02", "S12 -1.586 0.912 2.905 -0.63 +0.02", "S13 1.590 0.912 2.905 -0.63 +0.02", "S14 0.002 -1.838 2.904 -0.63 +0.02", "Mo15 0.000 3.662 -1.714 +1.24 -0.01", "Mo16 -3.171 -1.832 -1.713 +1.24 -0.01", "S17 -1.585 2.746 -3.269 -0.62 -0.02", "S18 1.585 2.746 -3.269 -0.62 -0.02"]}, "primitive_cell_Å": ["3.1690 0.0000 0.0000", "-1.5845 2.7444 0.0000", "0.0000 0.0000 12.3240"], "supercell_matrix": [[4, 0, 0], [0, -1, -1], [3, 5, 0]], "nearest_image_Å": 12.7}, "run_times": ["r²SCAN relaxation in VASP, with core levels and a triplet's single point (120 atoms): 391 s on 16 vCPUs (AMD EPYC).", "r²SCAN relaxation of the perfect cell in VASP, with core levels (120 atoms): 196 s on 16 vCPUs (AMD EPYC).", "r²SCAN single point in VASP, and its Bader charges in critic2, 2 runs (120 atoms): 137 to 260 s each on 16 vCPUs (AMD EPYC, Intel Xeon).", "r²SCAN single points without a core hole and with each, in VASP, from a semilocal warm-up, 3 runs (120 atoms): 333 to 1,085 s each on 16 vCPUs (AMD EPYC, Intel Xeon).", "HSE06 single point without a core hole, in VASP, from a semilocal warm-up, 2 runs (120 atoms): 1,148 to 1,398 s each on 16 vCPUs (AMD EPYC).", "HSE06 single point with a core hole, in VASP, from a semilocal warm-up, 4 runs (120 atoms): 765 to 1,217 s each on 16 vCPUs (AMD EPYC, Intel Xeon).", "PBEsol single points without a core hole and with each, in VASP, from a semilocal warm-up, 3 runs (120 atoms): 154 to 322 s each on 16 vCPUs (AMD EPYC, Intel Xeon).", "PBEsol single point without a core hole, in VASP, from a semilocal warm-up (120 atoms): 152 s on 16 vCPUs (AMD EPYC)."]}